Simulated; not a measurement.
{"formula": "Rb4FeSbCl12", "space_group": "P4/mmm", "property": "orbital make-up of the electronic states", "method": {"name": "r²SCAN+U+rVV10 (U = 2.5 eV on Fe), with Löwdin's projections of the states", "program": "our DFT code", "known_error": "In our tests on eleven compounds of Cr to Ni, VASP's U, which acts on other orbitals than our DFT code's, gave the d states 1 to 9 points more of the valence edge, in one made the lowest empty state another band's, and moved the d states' centre up by up to 0.4 eV and the anion's p down by up to 0.6 in the five where those were compared, while another choice of orbitals often changes a share by 10 to 60% of itself."}, "notes": ["Our DFT code projects the states on free atoms' orbitals, made orthogonal by Löwdin's method, and our own script averages over energy, so counts and shares are approximate.", "A shell's centre is the mean energy of the middle 80% of its filled states, over all its element's atoms, and its marks are the means around their 10% and 90% points. Its count includes its share of the bonds, so a formally empty shell has one too.", "Energies are from the valence-band top, and states are counted down to −12 eV, or −17 for Rb 4p, Sb 5s, Sb 5p and Cl 3p. A shell may have gaps between its marks, so its centre is a mean and needn't be a level. Weight in a distant band can pull a mark far out, and the centre too.", "The U lowers the filled states of the shell that it acts on and raises the empty ones, so these figures depend on its size.", "The shares of the highest filled and the lowest empty state are means over any states that are degenerate with them. Those within 0.3 eV can differ, since a flatter band nearby can outweigh that state.", "The rest of the states lies in shells that aren't named, such as most elements' outer s, or in no orbital, as between the atoms. Most metals' empty p shells aren't projected on, so their neighbours' counts and shares take in part of that weight.", "These states are calculated without spin–orbit coupling, which would split Rb 4p and Sb 5p.", "The remaining notes are on the crystal's structure and ground state.", "In our tests on five chlorides and bromides, the gap in r²SCAN with a U was up to 1.5 eV too narrow.", "r²SCAN+U+rVV10 can choose the wrong magnetic order, or give one to a crystal that really has none."], "structure": {"cell": {"a": 7.035, "c": 9.914}, "sites": [["Rb", "4i", 0, 0.5, 0.2233], ["Fe", "1a", 0, 0, 0], ["Sb", "1d", 0.5, 0.5, 0.5], ["Cl", "2g", 0, 0, 0.2434], ["Cl", "2h", 0.5, 0.5, 0.2589], ["Cl", "4j", 0.2409, 0.2409, 0], ["Cl", "4k", 0.2596, 0.2596, 0.5]], "relaxed_in": "r²SCAN+U+rVV10 (U = 2.5 eV on Fe)", "starting_structure": "a calculated one from the Materials Project"}, "values": {"filled_shells": {"Rb 4p": {"electrons_per_atom": 6.0, "centre_eV": -9.06, "lower_mark_eV": -9.1, "upper_mark_eV": -9.0}, "Fe 3d": {"electrons_per_atom": 5.8, "centre_eV": -5.67, "lower_mark_eV": -6.2, "upper_mark_eV": -1.9}, "Sb 5s": {"electrons_per_atom": 1.3, "centre_eV": -11.41, "lower_mark_eV": -16.8, "upper_mark_eV": -9.1}, "Sb 5p": {"electrons_per_atom": 2.2, "centre_eV": null, "lower_mark_eV": null, "upper_mark_eV": -5.3}, "Cl 3p": {"electrons_per_atom": 5.5, "centre_eV": -2.09, "lower_mark_eV": -4.3, "upper_mark_eV": -0.5}}, "shares_within_0.3_eV_of_the_valence_band_top_percent": {"Cl 3p": 91, "Fe 3d": 7, "the rest": 1}, "shares_within_0.3_eV_of_the_conduction_band_bottom_percent": {"Cl 3p": 63, "Sb 5s": 33, "the rest": 4}, "shares_of_the_highest_filled_state_percent": {"Cl 3p": 93, "Fe 3d": 7, "the rest": 1}, "shares_of_the_lowest_empty_state_percent": {"Cl 3p": 61, "Sb 5s": 33, "the rest": 7}}, "ground_state": {"method": "r²SCAN+U+rVV10", "program": "our DFT code", "energy_above_hull_meV_per_atom": 0, "magnetic_order": "antiferromagnetic"}, "notes_on_the_results": {"notes": ["Part of Sb 5p lies far down, among the s bands, which pull its lower mark down to −15.6 eV, and can pull its centre too, which comes out at −8.39 eV, so neither is given as a value.", "The highest energy at which Rb 4p holds most of the states is −8.93 eV, and the next band begins 2.70 eV above that."]}, "run_times": {"this_property": ["Our DFT code, r²SCAN+U+rVV10 single point with density of states (36 atoms, 4×4×4 k-mesh, 7×7×7 k-mesh for the density of states, spin-polarised): 3.5 min on 16 vCPUs (Intel Xeon)."]}}